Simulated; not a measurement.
{"formula": "SrTiF6·2H2O", "space_group": "P2_1/c", "property": "band gap", "method": {"name": "HSE06, without phonons or spin–orbit coupling, but for the values that name the coupling", "program": "dft"}, "notes": ["Coordinates of k are in the reciprocal axes of the conventional cell."], "structure": {"cell": {"a": 5.995, "b": 9.722, "c": 11.748, "beta": 110.55}, "sites": [["Sr", "4e", 0.2247, 0.1821, 0.0496], ["Ti", "4e", 0.1368, 0.5361, 0.23], ["O", "4e", 0.2047, 0.5852, 0.5906], ["O", "4e", 0.4411, 0.7003, 0.0127], ["H", "4e", 0.226, 0.6018, 0.6753], ["H", "4e", 0.3115, 0.6493, 0.571], ["H", "4e", 0.3245, 0.6509, 0.9456], ["H", "4e", 0.4737, 0.642, 0.0832], ["F", "4e", 0.002, 0.6555, 0.3137], ["F", "4e", 0.0084, 0.6385, 0.0886], ["F", "4e", 0.1443, 0.5673, 0.8131], ["F", "4e", 0.2741, 0.0585, 0.8776], ["F", "4e", 0.2767, 0.0898, 0.6565], ["F", "4e", 0.4128, 0.6474, 0.2689]], "relaxed_in": "r²SCAN", "starting_structure": "a calculated one from the Materials Project"}, "values": {"band_gap_eV": 6.35, "gap_type": "indirect, but nearly direct", "valence_top_at": "zone-boundary point k = (0.5, 0.5, 0)", "conduction_bottom_at": "Γ", "least_direct_gap_eV": 6.36, "least_direct_gap_at": "zone-boundary point k = (0.5, 0, 0)", "band_gap_with_spin_orbit_eV": 6.34}, "ground_state": {"method": "r²SCAN", "program": "dft", "energy_above_hull_meV_per_atom": 0, "band_gap_eV": 4.79, "magnetic_order": "none"}, "notes_on_the_results": {"notes": ["The gap with spin–orbit coupling is HSE06's, less the 0.01 eV that the coupling takes from the gap in r²SCAN on this structure."], "on_the_method": {"known_error": "In our tests on 35 oxides of early transition metals to which it gave over 4 eV, HSE06's gap was always wider than the measured one, mostly an edge of absorption, by 1.0 eV on average."}}, "run_times": {"this_property": ["HSE06 single point with band energies (56 atoms, 12 k-points, bands at 6 k-points): 38 s on 32 vCPUs (AMD EPYC).", "r²SCAN+SOC single point with band energies (56 atoms, 16 k-points, with a search for the band edges over many further k-points): 49 s on 16 vCPUs (AMD EPYC).", "Together these used 33 vCPU-minutes.", "Of these, the runs added for a study of the band edges with spin–orbit coupling (methods run: r²SCAN+SOC) used 13 vCPU-minutes.", "A calculation may also rest on runs that weren't added for it."]}}